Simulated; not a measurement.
{"material": "amorphous Al₆₁Ba₃₉ oxynitride with 17% N", "nominal_atomic_percent": {"Al": 27.69, "Ba": 17.71, "N": 9.28, "O": 45.32}, "how_its_cells_were_made": "The learned potential PET-MAD-S 1.6 cooled 6 melts of about 98 atoms (starting temperature 3600 to 4000 K) at 79 to 89 K/ps, with its pressure corrected to DFT's, to 45% of their starting temperature, and then to 300 K in a few ps. VASP, in r²SCAN+rVV10 without spin, then relaxed each glass's atoms and volume at 0 K. Springs kept the hot anions from pairing. So fast a quench leaves more disorder than a real glass has, and the composition may really crystallise or unmix.", "cell": "Number 1 of 6. One cell's values scatter about the glass's.", "atoms_in_the_cell": {"Al": 27, "Ba": 17, "N": 9, "O": 44}, "structure": {"method": "A learned potential's quench, last relaxed in r²SCAN+rVV10 by our DFT code.", "cubic_cell_side_angstrom": 11.499, "positions_angstrom": {"Al": [[0.88, 1.34, 7.68], [4.42, 8.36, 10.99], [9.81, 2.17, 5.92], [0.13, 7.16, 4.88], [3.96, 5.15, 8.11], [6.83, 2.94, 1.52], [2.02, 9.86, 4.51], [0.28, 8.43, 7.1], [2.58, 0.72, 5.11], [5.32, 2.48, 9.62], [0.31, 7.9, 0.12], [10.37, 2.21, 2.45], [8.87, 9.01, 7.65], [5.8, 5.44, 3.2], [6.74, 1.65, 6.92], [6.06, 8.18, 2.22], [7.79, 3.12, 9.97], [9.63, 7.99, 2.32], [6.12, 7.83, 8.44], [9.29, 1.35, 0.43], [10.47, 10.64, 0.79], [5.12, 3.96, 5.23], [3.14, 8.51, 1.59], [0.37, 9.88, 9.3], [1.98, 7.08, 9.28], [4.04, 2.74, 2.67], [6.77, 10.18, 7.11]], "Ba": [[5.71, 0.11, 4.14], [8.44, 8.63, 10.76], [2.02, 0.16, 1.66], [9.27, 4.94, 0.63], [8.99, 4.44, 3.91], [10.77, 5.08, 8.56], [7.69, 7.54, 4.97], [2.16, 2.5, 10.46], [5.92, 11.24, 0.18], [1.64, 5.24, 2.07], [1.47, 4.03, 6.01], [7.42, 4.88, 7.36], [10.29, 10.81, 4.64], [3.65, 10.76, 8.16], [9.45, 0.51, 8.71], [3.67, 7.35, 5.52], [5.54, 5.57, 11.12]], "N": [[0.9, 8.78, 5.4], [4.68, 7.54, 1.18], [10.55, 9.41, 8.05], [11.44, 9.63, 11.06], [6.79, 4.73, 1.9], [5.94, 8.6, 10.08], [8.55, 2.35, 1.77], [6.83, 2.46, 8.55], [10.95, 0.89, 1.26]], "O": [[1.63, 7.69, 1.24], [2.31, 5.82, 8.07], [5.88, 0.12, 6.89], [4.25, 3.9, 9.35], [10.08, 9.67, 2.23], [9.75, 3.87, 6.35], [5.52, 1.92, 2.16], [0.7, 2.93, 8.43], [6.47, 5.09, 4.89], [4.03, 4.6, 6.42], [4.3, 1.12, 9.95], [5.61, 8.84, 7.04], [6.13, 9.92, 2.38], [7.79, 10.14, 8.54], [10.18, 2.03, 4.2], [3.43, 7.19, 10.16], [11.0, 3.85, 2.25], [1.01, 0.02, 8.88], [10.34, 7.22, 0.9], [11.11, 6.83, 6.61], [5.92, 2.52, 5.65], [2.29, 1.46, 6.65], [2.88, 2.94, 1.4], [7.87, 7.74, 2.15], [8.35, 1.3, 6.33], [0.54, 6.72, 10.25], [4.38, 4.28, 3.6], [8.17, 9.68, 6.08], [6.43, 2.83, 11.14], [8.17, 4.82, 9.83], [10.15, 7.21, 3.85], [2.87, 9.32, 3.1], [5.33, 6.26, 8.15], [10.99, 1.13, 6.66], [7.92, 7.51, 7.95], [5.58, 7.17, 3.66], [1.54, 8.64, 8.45], [3.5, 9.75, 0.24], [1.39, 6.02, 4.45], [9.28, 2.37, 10.49], [1.28, 11.45, 4.15], [3.34, 10.64, 5.47], [3.42, 1.68, 3.94], [8.88, 11.17, 11.45]]}}, "density": {"method": "The volume that VASP's r²SCAN+rVV10 gave after the learned potential's quench.", "known_error": "It was 4% from the measured density (root mean square) in 45 oxide glasses and dense films.", "g_per_cm3": 4.25}, "thermal_conductivity": {"method": "Calculated by the harmonic theory of Allen and Feldman, in r²SCAN+rVV10 without spin, by our plane-wave PAW DFT code. That relaxed the cell's atoms again at its volume, to 0.003 eV/Å, and found its force constants by perturbation theory, at 500 eV and Γ. They were interpolated to 4×4×4 wavevectors, with the long-ranged forces of the Born charges. A mode's diffusivity sums its couplings to the others by the heat flux, and we gave that sum's delta function a Gaussian's standard deviation of 1.2 meV, which is four spacings of the lower half of the modes. The modes have Bose–Einstein statistics, and the structure is frozen at every temperature. Anharmonicity, the long free paths of sound waves, any electrons' heat and a film's interfaces are left out.", "known_error": "It usually reads low, and it failed its check on films. For about 55 bulk oxide glasses at room temperature, it gave a median 0.8 of the measured value, and 0.65 to 1.1 for eight in ten. About a quarter of those were measured as diffusivities, which we multiplied by our own heat capacities. For 19 oxide and nitride films the median was 0.8 too, but that range was 0.5 to 1.6, and it predicted the changes between one laboratory's films no better than assuming none. In–Zn and In–Ga–Zn oxides read 0.45 to 0.75, and no oxide of Hf or Zr could be checked. Other temperatures are nearly unchecked, and the cold values can be much lower still, as Si₃N₄'s was at 100 K.", "at_300_k_w_per_m_k": 0.669, "along_x_y_and_z_at_300_k_w_per_m_k": [0.639, 0.591, 0.776], "by_temperature_w_per_m_k": {"100 K": 0.334, "150 K": 0.465, "200 K": 0.557, "250 K": 0.622, "300 K": 0.669, "400 K": 0.727, "500 K": 0.76, "600 K": 0.78}}, "dielectric_response": {"method": "Perturbation theory in r²SCAN+rVV10 by our DFT code, on a shifted 2×2×2 mesh, with the ions' part from the harmonic modes at Γ. One soft mode can dominate that part in a cell.", "known_error": "These weren't themselves checked against measurements. In 356 oxide cells both constants were a median 2% above those of a method in VASP, whose static constant erred by about 25% against measured oxides. That one was 1.6 to 1.8 times too high for five of nine films with much La or Zr, and only 0.4 to 0.6 of the four highest measured constants, those of Nb₂O₅, SrTa₂O₆, LaLuO₃ and a bismuth borate.", "electronic_dielectric_constant": 3.29, "static_dielectric_constant": 12.6, "mean_born_charges_e": {"Al": 2.43, "Ba": 2.65, "N": -2.31, "O": -2.04}}, "run_times": ["r²SCAN+rVV10 relaxation, perturbation theory with a field and Allen–Feldman sums in our DFT code (97 atoms): 456 s on 16 vCPUs (AMD EPYC)."]}